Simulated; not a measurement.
{"formula": "BaLa2PtO5", "space_group": "P4/mbm", "property": "point defect", "of": {"defect": "Pt on La's site"}, "method": {"name": "HSE06 supercell at one k-point, with the atoms held where r²SCAN left them after a search in PBEsol, and corrected for its size", "program": "VASP 6.6.1, with our DFT code for the band gap and the permittivities, and pydefect 0.10.1 for the correction", "known_error": "This sort of defect wasn't checked systematically, but donors' levels deeper than 0.1 eV were 0.3 eV from measured ones on average, and anion vacancies' 0.5 eV."}, "notes": ["Charges from +1 to −3 were calculated, in a supercell of 72 atoms whose images lie 11.4 Å apart. There, at one mean-value k-point, away from Γ, VASP relaxed 19 defect structures with PBEsol, and then, with r²SCAN, the best at each charge that the defect held. A relaxation stops, often at its first step in the second functional, once it is predicted to gain under 4 meV more in the first or 8 meV in the second, and that gain is counted. One that runs out of steps may have up to 50 meV left. The size correction (after Kumagai and Oba) uses a static permittivity of 27 to 31 by axis.", "Where Pt has a partly filled d or f shell, its levels are less sure, since its structures and spins come from semilocal functionals, and a hybrid too can misplace such a shell. Much of the conduction-band bottom lies on La, whose 4f levels r²SCAN misplaces, so the defect's levels are less sure than usual.", "Each charge's spin was chosen at a k-point that splits degenerate levels, and in PBEsol unless another came close there, so a higher one may be the true one. Only the nearest neighbours are listed, so longer bonds may be left out.", "The remaining notes are on the crystal's structure and ground state.", "In our tests on compounds of Rh, Ir, Pd, Pt or Au with oxygen or a halogen, the gap in r²SCAN was typically 30 to 50% narrower than HSE06's, which may itself be too wide.", "With spin–orbit coupling a gap in r²SCAN is usually too narrow, so it needn't be nearer the real one than the gap without."], "caution": "Some of these results are doubtful; see the notes after them.", "structure": {"cell": {"a": 6.908, "c": 5.945}, "sites": [["Ba", "2a", 0, 0, 0], ["La", "4h", 0.1753, 0.6753, 0.5], ["Pt", "2d", 0, 0.5, 0], ["O", "2b", 0, 0, 0.5], ["O", "8k", 0.3586, 0.8586, 0.2464]], "relaxed_in": "r²SCAN", "starting_structure": "a measured one from the Crystallography Open Database"}, "values": {"host_band_gap_eV": 3.67, "stable_charges": [1, 0, -1, -2, -3], "transition_levels": [{"charges": "+1/0", "above_valence_band_eV": 0.64, "below_conduction_band_eV": 3.03}, {"charges": "0/-1", "above_valence_band_eV": 0.75, "below_conduction_band_eV": 2.92}, {"charges": "-1/-2", "above_valence_band_eV": 1.87, "below_conduction_band_eV": 1.8}, {"charges": "-2/-3", "above_valence_band_eV": 2.07, "below_conduction_band_eV": 1.6}]}, "ground_state": {"method": "r²SCAN", "program": "our DFT code", "energy_above_hull_meV_per_atom": 0, "magnetic_order": "none"}, "notes_on_the_results": {"notes": ["VASP then ran HSE06 on five of the defect's structures and on the perfect cell, with the atoms held. Those are the states that were stable in r²SCAN or might become so, with any other spin that lay lowest in PBEsol but that neither of the two could hold, and the hybrid hasn't tested any other charge. The valence-band top is the perfect cell's highest level, moved by r²SCAN's step from its k-point to the true top, and the gap of 3.7 eV is HSE06's by our DFT code. These values leave out spin–orbit coupling, which narrows the ground state's gap by 0.14 eV.", "As the Fermi level rises through the gap, the defect's charge goes from +1 to 0, then −1, then −2, then −3. (+1/0) lies 0.64 eV above the valence-band top and 3.03 eV below the conduction-band bottom. (0/−1) lies 0.75 eV above the valence-band top and 2.92 eV below the conduction-band bottom. (−1/−2) lies 1.87 eV above the valence-band top and 1.80 eV below the conduction-band bottom. (−2/−3) lies 2.07 eV above the valence-band top and 1.60 eV below the conduction-band bottom.", "Counting from the valence-band top, the study from r²SCAN's energies, in the same gap, has (+1/0) at 0.83 eV; (0/−1) at 0.98 eV; (−1/−2) at 1.78 eV; (−2/−3) at 2.07 eV.", "At a charge of −1, it has 4 O at 2.06 to 2.16 Å, where La had 8 O at 2.34 to 2.67 Å (of which 4 O are now 3.24 to 3.77 Å away), and lies 1.1 Å off the site. At a charge of −2, with one unpaired electron and 61% of the atoms' spin on one Pt, it has 3 O at 2.05 to 2.32 Å, where La had 8 O at 2.34 to 2.67 Å (of which 5 O are now 3.09 to 4.07 Å away), and lies 1.4 Å off the site. At a charge of 0, with one unpaired electron and 73% of the atoms' spin on two Pt, it has 4 O at 2.00 to 2.12 Å, where La had 8 O at 2.34 to 2.67 Å (of which 4 O are now 3.30 to 3.77 Å away), and lies 1.2 Å off the site. At a charge of −3, it has 2 O at 2.00 to 2.09 Å, where La had 8 O at 2.34 to 2.67 Å (of which 6 O are now 2.90 to 4.09 Å away), and lies 1.4 Å off the site. At a charge of +1, it has 5 O at 1.98 to 2.12 Å, where La had 8 O at 2.34 to 2.67 Å (of which 3 O are now 3.11 to 3.32 Å away), and lies 0.5 Å off the site.", "At a charge of +1, HSE06 leaves a force of 0.9 eV/Å, net of any in the perfect cell, on an atom, so that state might gain up to some tenths of an eV by relaxing.", "The charges 0 and −2 are stable by 0.10 eV at most, which is within this method's error, so they may not all be stable. In such a compound of Pt, HSE06's gap may be too wide as well as too narrow, and the levels' depths err with it."]}, "run_times": {"this_property": ["Our DFT code, r²SCAN single point (18 atoms, 36 k-points): 10 s on 4 vCPUs (AMD EPYC).", "Our DFT code, HSE06 single point with band energies (18 atoms, 36 k-points, bands at 4 k-points): 2.1 min on 16 vCPUs (AMD EPYC).", "Our DFT code, r²SCAN single point with band energies (18 atoms, 5×5×5 k-mesh, bands at 4 k-points): 15 s on 4 vCPUs (AMD EPYC).", "Our DFT code, r²SCAN DFPT Γ-point phonons, permittivity and Born charges with their ground state (18 atoms, 36 k-points, further k-points of its own for the field's response): 43 s on 16 vCPUs (AMD EPYC).", "pydefect, finite-size charge corrections, 23 runs: 2 to 3 s each on 4 vCPUs (AMD EPYC), summing to 51 s.", "Its runs, timed or not, include those on the perfect crystal, and the semilocal search for the defect's structures."]}}